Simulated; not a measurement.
{"formula": "Ag2AlBSe4", "space_group": "I-4", "property": "Seebeck coefficient against doping and temperature", "of": {"carriers": "electrons"}, "method": {"name": "Boltzmann equation at a constant relaxation time, on r²SCAN's bands with spin–orbit coupling", "program": "The DFT code and BoltzTraP2 26.3.1"}, "notes": ["BoltzTraP2 interpolated the bands from 299 k-points that symmetry leaves distinct, and misses further points near the edges by about 1 meV.", "Each mass is that of one parabolic band with as many electrons and the same conductivity or Seebeck coefficient.", "The values without an axis are for grains of all orientations side by side.", "While one sign of carrier conducts, the coefficient depends on how the relaxation time changes with energy, and not on its length. The second set of values has scattering in proportion to the density of states, which in doped crystals missed measurements by more, nearly always falling short, and sometimes had the wrong sign.", "Doping only moves the Fermi level in the static crystal's bands, which is crude at 10²¹ per cm³. Phonon drag and polarons are left out, and whether the crystal can be so doped or so heated isn't calculated.", "The remaining notes are on the crystal's structure and ground state.", "r²SCAN puts Cu's and Ag's filled d levels too high, so such a compound's gap is typically 0.6 to 1.1 eV too narrow, and can close."], "caution": "Some of these results are doubtful; see the notes after them.", "values": {"net_doping_per_cm3": [1e+18, 1e+19, 1e+20, 1e+21], "seebeck_coefficient_microvolt_per_K": {"300 K": [-261, -99, -26, null], "600 K": [-352, -168, -52, null], "900 K": [-408, -219, -83, null]}, "seebeck_coefficient_with_scattering_by_density_of_states_microvolt_per_K": {"300 K": [-211, -63, -6, null], "600 K": [-296, -118, -13, null], "900 K": [-347, -160, -23, null]}, "seebeck_coefficient_by_axis_microvolt_per_K": {"a": {"300 K": [-262, -99, -26, null], "600 K": [-352, -169, -53, null], "900 K": [-409, -220, -84, null]}, "c": {"300 K": [-260, -98, -26, null], "600 K": [-350, -167, -52, null], "900 K": [-407, -217, -81, null]}}, "conductivity_over_relaxation_time_1e18_per_ohm_m_s": {"300 K": [0.17, 1.6, 11, null], "600 K": [0.15, 1.5, 11, null], "900 K": [0.14, 1.4, 11, null]}, "conductivity_over_relaxation_time_by_axis_1e18_per_ohm_m_s": {"a": {"300 K": [0.16, 1.6, 11, null], "600 K": [0.15, 1.5, 11, null], "900 K": [0.14, 1.4, 11, null]}, "c": {"300 K": [0.17, 1.6, 11, null], "600 K": [0.16, 1.5, 11, null], "900 K": [0.14, 1.4, 11, null]}}, "fermi_level_above_the_conduction_band_bottom_eV": {"300 K": [-0.01, 0.09, 0.4, null], "600 K": [-0.08, 0.07, 0.38, null], "900 K": [-0.17, 0.03, 0.36, null]}, "conductivity_mass_in_electron_masses": {"300 K": [0.17, 0.18, 0.25, null], "600 K": [0.18, 0.19, 0.25, null], "900 K": [0.2, 0.2, 0.27, null]}, "seebeck_mass_in_electron_masses": {"300 K": [0.16, 0.16, 0.19, null], "600 K": [0.17, 0.17, 0.19, null], "900 K": [0.17, 0.17, 0.21, null]}, "highest_power_factor_over_relaxation_time_1e10_W_per_m_K2_s": {"300 K": 1.6, "600 K": 4.3, "900 K": 8.5}, "doping_at_that_power_factor_per_cm3": {"300 K": 6e+18, "600 K": 2e+19, "900 K": 2e+20}, "seebeck_coefficient_at_that_power_factor_microvolt_per_K": {"300 K": -133, "600 K": -137, "900 K": -72}, "with_a_coefficient_of_at_least_100_microvolt_per_K": {"highest_power_factor_over_relaxation_time_1e10_W_per_m_K2_s": {"900 K": 7.8}, "doping_at_that_power_factor_per_cm3": {"900 K": 3e+19}, "seebeck_coefficient_at_that_power_factor_microvolt_per_K": {"900 K": -134}}, "gap_of_these_bands_eV": 1.78}, "structure": {"cell": {"a": 5.87, "c": 10.145}, "sites": [["Ag", "2a", 0, 0, 0], ["Ag", "2c", 0, 0.5, 0.25], ["Al", "2b", 0, 0, 0.5], ["B", "2d", 0, 0.5, 0.75], ["Se", "8g", 0.191, 0.2773, 0.635]], "relaxed_in": "r²SCAN", "starting_structure": "a calculated one from the Alexandria database"}, "ground_state": {"method": "r²SCAN", "program": "dft", "energy_above_hull_meV_per_atom": 37, "magnetic_order": "none"}, "notes_on_the_results": {"notes": ["The bands have a gap of 1.78 eV, against a gap of 1.80 eV without spin–orbit coupling.", "Within 0.3 eV of their bottom, the conduction bands have minima at Γ (one valley).", "A null Seebeck coefficient at one doping is where the Fermi level would lie over 0.5 eV beyond the gap, which wasn't calculated.", "The highest power factor is sought among the dopings of 10¹⁷ to 10²¹ per cm³ that give the coefficient the carriers' own sign, and leave the Fermi level within 0.5 eV of the gap. At 900 K it is still rising at one of those limits. At 900 K its coefficient is under 100 μV/K in size, so the carriers' own conduction of heat would leave a poor thermoelectric."], "on_the_method": {"known_error": "In our only tests with gaps over 1 eV in r²SCAN, on three oxides and TiCoSb, whose gaps reach 2.2 eV, it fell short of all 14 measured coefficients, typically by a third."}}, "run_times": {"this_property": ["r²SCAN+SOC single point with band energies, 3 runs (8 atoms, 4×4×4 k-mesh): from 17 s (bands at 39 k-points) to 57 s (bands at 166 k-points) on 16 vCPUs (AMD EPYC), summing to 1.8 min.", "r²SCAN+SOC single point with band energies (8 atoms, 4×4×4 k-mesh, bands at 3 k-points): 22 s on 4 vCPUs (AMD EPYC).", "BoltzTraP2, band interpolation and Boltzmann transport (8 atoms, 12 bands, 299 irreducible k-points): 18 s on 4 vCPUs (AMD EPYC).", "BoltzTraP2, band interpolation and search for valleys (8 atoms, 12 bands, 299 irreducible k-points): 13 s on 4 vCPUs (AMD EPYC).", "Together these used 32 vCPU-minutes."]}}